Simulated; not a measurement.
{"series": "The residual resistivity of amorphous Mo–Si–O with Mo:Si about 2:3", "what_changes": "the share of O", "about": "These values are gathered from the members' own records, and the series may have further members that aren't given here. A pair of members is compared in the methods that have both. The methods disagree on it if two put it in opposite orders, each by more than any stated margin, and it's otherwise too close to tell if one is within that margin. Signs are counted likewise. A percentage is null where the mean size is within the margin. Agreement between methods doesn't show that they're right.", "quantities": [{"quantity": "the residual resistivity, in µΩ·cm", "methods_and_checks": ["The Kubo–Greenwood formula on plane-wave DFT in VASP, with our own extrapolation from an added scattering rate η to none, in three glasses of about 140 atoms that a learned potential quenched, with their atoms at rest after relaxations by a learned potential and then PBEsol. The cells' scatter leaves a value unsure by several per cent or more, in all the methods alike, so close members' order is unsure. We haven't tested the size of the glass's cell, or the speed of its quench. This method missed its lab check on glasses. r²SCAN (or PBEsol, for one with moments) was off by a factor of 1.5 on average, where our limit for passing is 1.35, against the measured resistivities of 14 amorphous alloys of transition metals with Si, Al or N. It was too low for 12 of them, and sevenfold too low for the richest in Si. It also put two of Ti with Si in the wrong order, among three pairs that differ only in composition. All were of two elements, only one had N, and none had Cu, Ru, Rh, Ir, B, C, O or two transition metals."], "members": [{"member": "10.0 at.% O", "note": "Above about 300 µΩ·cm, localisation and the functionals' too small gaps matter, so the true value may be far higher. In our lab check, glasses with 65% of Si or more came out too low, by up to sevenfold. Its elements have begun to part, on the scale of the whole cell, so the value may depend on the cell's size.", "r²SCAN": 344.0, "PBEsol": 318.0, "LDA": 315.0}, {"member": "25.0 at.% O", "note": "Above about 300 µΩ·cm, localisation and the functionals' too small gaps matter, so the true value may be far higher. In our lab check, glasses with 65% of Si or more came out too low, by up to sevenfold. Its elements have begun to part, on the scale of the whole cell, so the value may depend on the cell's size.", "r²SCAN": 474.0, "PBEsol": 437.0, "LDA": 434.0}], "agreement": {"margin": 10.0, "all methods": {"on_each_member's_sign": {"agree": 2, "disagree": 0}, "on_each_pair's_order": {"agree": 1, "disagree": 0}}, "PBEsol against r²SCAN": {"on_each_member's_sign": {"agree": 2, "disagree": 0}, "on_each_pair's_order": {"agree": 1, "disagree": 0}, "mean_difference": -31.5, "mean_absolute_difference_as_percent_of_the_mean_size": 7.7, "mean_absolute_difference_in_changes_between_members_as_percent_of_their_mean_size": 8.5}, "LDA against r²SCAN": {"on_each_member's_sign": {"agree": 2, "disagree": 0}, "on_each_pair's_order": {"agree": 1, "disagree": 0}, "mean_difference": -34.5, "mean_absolute_difference_as_percent_of_the_mean_size": 8.4, "mean_absolute_difference_in_changes_between_members_as_percent_of_their_mean_size": 8.5}}}]}